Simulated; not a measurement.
{"formula": "ZnPdF4", "space_group": "C2/c", "property": "orbital make-up of the electronic states", "method": {"name": "r²SCAN, with Löwdin's projections of the states", "program": "our DFT code", "known_error": "In our tests on 61 crystals, our DFT code and VASP agreed within 0.05 eV on a centre and 1 point on a share nine times in ten, but another choice of orbitals often changes a share by 10 to 60% of itself, and typically moves a centre by 0.1 eV, or by 0.3 for an early metal's d and 0.7 for a metal's p."}, "notes": ["Our DFT code projects the states on free atoms' orbitals, made orthogonal by Löwdin's method, and our own script averages over energy, so counts and shares are approximate.", "A shell's centre is the mean energy of the middle 80% of its filled states, over all its element's atoms, and its marks are the means around their 10% and 90% points. Its count includes its share of the bonds, so a formally empty shell has one too.", "What a shell has below the lowest energy that is counted, as in the 2s bands of N, O and F, is left out, so its count can be short.", "In our tests against measurement (in arXiv:1505.05245 and arXiv:2007.11150), r²SCAN put the d states of Zn and Cd 1.6 to 3.2 eV too high.", "Energies are from the valence-band top, and states are counted down to −12 eV, or −17 for Zn 3d. A shell may have gaps between its marks, so its centre is a mean and needn't be a level. Weight in a distant band can pull a mark far out, and the centre too.", "The shares of the highest filled and the lowest empty state are means over any states that are degenerate with them. Those within 0.3 eV can differ, since a flatter band nearby can outweigh that state.", "The rest of the states lies in shells that aren't named, such as most elements' outer s, or in no orbital, as between the atoms. Most metals' empty p shells aren't projected on, so their neighbours' counts and shares take in part of that weight.", "The remaining notes are on the crystal's structure and ground state.", "r²SCAN can choose the wrong magnetic order, or give one to a crystal that really has none."], "caution": "The crystal's structure or ground state is in some doubt; see the notes after the results.", "values": {"filled_shells": {"Zn 3d": {"electrons_per_atom": 10.0, "centre_eV": -3.87, "lower_mark_eV": -5.5, "upper_mark_eV": -2.0}, "Pd 4d": {"electrons_per_atom": 8.3, "centre_eV": -1.4, "lower_mark_eV": -4.8, "upper_mark_eV": -0.2}, "F 2p": {"electrons_per_atom": 5.7, "centre_eV": -3.64, "lower_mark_eV": -5.6, "upper_mark_eV": -1.3}}, "shares_within_0.3_eV_of_the_valence_band_top_percent": {"Pd 4d": 62, "F 2p": 33, "Zn 3d": 3, "the rest": 2}, "shares_within_0.3_eV_of_the_conduction_band_bottom_percent": {"Pd 4d": 77, "F 2p": 18, "the rest": 5}, "shares_of_the_highest_filled_state_percent": {"Pd 4d": 52, "F 2p": 45, "Zn 3d": 1, "the rest": 2}, "shares_of_the_lowest_empty_state_percent": {"Pd 4d": 78, "F 2p": 14, "the rest": 7}}, "structure": {"cell": {"a": 7.239, "b": 11.206, "c": 5.056, "beta": 133.74}, "sites": [["Zn", "4e", 0, 0.0808, 0.25], ["Pd", "4e", 0, 0.6654, 0.25], ["F", "8f", 0.1734, 0.1988, 0.1823], ["F", "8f", 0.2367, 0.0431, 0.7838]], "relaxed_in": "r²SCAN", "starting_structure": "a calculated one from the Alexandria database"}, "ground_state": {"method": "r²SCAN", "program": "our DFT code", "energy_above_hull_meV_per_atom": 65, "magnetic_order": "antiferromagnetic"}, "notes_on_the_results": {"notes": ["The remaining notes are on the crystal's structure and ground state.", "Without a U, the gap in r²SCAN of a compound with moments on an open d shell can be several times too narrow."]}, "run_times": {"this_property": ["Our DFT code, r²SCAN single point with density of states (24 atoms, 75 k-points, 605-point k-mesh for the density of states, spin-polarised): 35 s on 16 vCPUs (AMD EPYC)."]}}